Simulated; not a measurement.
{"formula": "CsCeIn2I6", "space_group": "R3", "property": "band gap", "method": {"name": "HSE06, without phonons or spin–orbit coupling", "program": "dft", "known_error": "We have no test on such magnets, and in our tests on 44 magnetic insulators of 3d metals HSE06 missed the measured gap by 0.7 eV on average."}, "notes": ["The least direct gap is taken within one spin.", "Spin–orbit coupling, which is left out, may narrow this gap.", "In our tests on 207 iodides, it took 0.2 eV off the gap in the median, and up to 0.5.", "HSE06 with spin–orbit coupling isn't set up here for magnets.", "Coordinates of k are in the reciprocal axes of the conventional cell.", "The remaining notes are on the crystal's structure and ground state.", "r²SCAN+U can choose the wrong magnetic order, or give one to a crystal that really has none."], "caution": "The crystal's structure or ground state is in some doubt; see the notes after the results.", "structure": {"cell": {"a": 8.74, "c": 23.256}, "sites": [["Cs", "3a", 0, 0, 0], ["Ce", "3a", 0, 0, 0.4814], ["In", "3a", 0, 0, 0.2896], ["In", "3a", 0, 0, 0.8059], ["I", "9b", 0.0128, 0.3088, 0.5546], ["I", "9b", 0.027, 0.6088, 0.0608]], "relaxed_in": "r²SCAN+U (U = 1 eV on Ce)", "starting_structure": "a calculated one from the Alexandria database"}, "values": {"band_gap_eV": 2.85, "gap_type": "between opposite spins", "valence_top_at": "Γ", "conduction_bottom_at": "zone-boundary point k = (0.5, 0, 0.5)", "least_direct_gap_eV": 2.91, "least_direct_gap_at": "Γ", "band_gap_with_spin_orbit_eV": null, "sizes_of_the_largest_moments_within_atomic_spheres_μB": {"Ce": 1.01}}, "ground_state": {"method": "r²SCAN+U", "program": "dft", "energy_above_hull_meV_per_atom": 39, "band_gap_eV": 1.46, "magnetic_order": "ferromagnetic", "kind_of_order_is_decided_in_this_method": false}, "notes_on_the_results": {"notes": ["The valence top is in the minority spin, and the conduction bottom in the other.", "The remaining notes are on the crystal's structure and ground state.", "The magnetic order is undecided, since the lowest states are too close to rank with confidence. The spins lie 8.7 Å or more apart and hardly couple, so they would be paramagnetic at all but the lowest temperatures."]}, "run_times": {"this_property": ["HSE06 single point with band energies (10 atoms, 16 k-points, bands at 3 k-points, spin-polarised): 5.6 min on 16 vCPUs (Intel Xeon)."]}}